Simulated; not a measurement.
{"formula": "La6Ir3Ag", "space_group": "P2_1/m", "property": "relaxed structure and formation energy", "method": {"name": "r²SCAN", "program": "our DFT code", "known_error": "On alloys and other crystals with few anions or none in our tests, it missed measured formation enthalpies by 0.05 eV per atom and volumes by 1.5% on average. Its competing phases and elements may have used any of our builds. Put on one zero, their energies agreed within 0.13 meV per atom in nine of ten, but about one magnetic run in fifty ended in another state."}, "notes": ["A learned potential took the relaxation's first steps, and DFT finished it. No distortion of lower symmetry was looked for, except any that an order of spins or orbitals brings, so the crystal may be unstable against one.", "The values with spin–orbit coupling rest on a further run, with no atom moved. All the others leave it out. In our tests on six compounds, our DFT code and VASP differed by 0.01 eV per atom on average in the coupling's effect on the formation energy.", "The hull is built from a list of measured and predicted phases of these elements, in the same method. Most of those were relaxed by a learned potential and then loosely by DFT, which in a few left the potential's cell as it was.", "In our tests the cohesive energies of 22 transition metals missed by 0.4 eV per atom on average, and a compound carries its elements' errors in proportion.", "The states at the Fermi level are averaged over about 0.1 eV.", "A label such as La1 counts that element's sites, in the structure's order.", "The formation energy is relative to double hcp La, fcc Ir and fcc Ag.", "Our list of phases has no other structure of this formula, so none was compared."], "structure": {"cell": {"a": 12.237, "b": 4.281, "c": 12.289, "beta": 109.62}, "sites": [["La", "2e", 0.0454, 0.25, 0.372], ["La", "2e", 0.2386, 0.25, 0.7895], ["La", "2e", 0.411, 0.25, 0.5703], ["La", "2e", 0.447, 0.25, 0.1054], ["La", "2e", 0.7359, 0.25, 0.7329], ["La", "2e", 0.9042, 0.25, 0.0485], ["Ir", "2e", 0.4217, 0.25, 0.3394], ["Ir", "2e", 0.669, 0.25, 0.0481], ["Ir", "2e", 0.997, 0.25, 0.7973], ["Ag", "2e", 0.7994, 0.25, 0.4359]], "relaxed_in": "r²SCAN", "before_relaxation": {"source": "a calculated one from the Alexandria database", "space_group": "P2_1/m", "cell": {"a": 12.279, "b": 4.284, "c": 12.351, "beta": 109.76}, "sites": [["La", "2e", 0.0424, 0.25, 0.373], ["La", "2e", 0.2401, 0.25, 0.7891], ["La", "2e", 0.4118, 0.25, 0.5699], ["La", "2e", 0.4473, 0.25, 0.1074], ["La", "2e", 0.7395, 0.25, 0.7288], ["La", "2e", 0.9018, 0.25, 0.0475], ["Ir", "2e", 0.421, 0.25, 0.3399], ["Ir", "2e", 0.6677, 0.25, 0.0493], ["Ir", "2e", 0.9991, 0.25, 0.7952], ["Ag", "2e", 0.7975, 0.25, 0.4362]]}}, "values": {"formation_energy_eV_per_atom": -0.653, "energy_above_hull_meV_per_atom": 8, "cohesive_energy_eV_per_atom": 5.44, "band_gap_eV": 0.0, "states_at_fermi_level_per_eV_per_atom": 0.65, "unenhanced_sommerfeld_coefficient_mJ_per_K2_per_mol_of_atoms": 1.52, "density_g_per_cm3": 8.31, "volume_Å3_per_atom": 30.32, "magnetic_order": "none", "formation_energy_with_spin_orbit_eV_per_atom": -0.63, "band_gap_with_spin_orbit_eV": 0.0, "states_at_fermi_level_with_spin_orbit_per_eV_per_atom": 0.66, "dimensions_of_bonding": 3, "is_polar": false, "nearest_neighbours_Å": {"La–Ir": 2.82, "La–Ag": 3.28}, "neighbours": {"La1": "2 Ir at 2.91 Å (95° apart), 3 Ag (2 at 3.28 and 1 at 3.36 Å) and 5 La (1 at 3.76, 2 at 3.96 and 2 at 4.00 Å)", "La2": "3 Ir (2 at 2.89 and 1 at 2.99 Å), 2 Ag at 3.41 Å and 6 La at 3.73 to 4.00 Å", "La3": "3 Ir (1 at 2.88 and 2 at 2.91 Å), 2 Ag at 3.33 Å and 4 La (1 at 3.80, 2 at 3.85 and 1 at 3.94 Å)", "La4": "4 Ir (2 at 2.89, 1 at 2.99 and 1 at 3.03 Å) and 3 La (1 at 3.86 and 2 at 3.90 Å)", "La5": "3 Ir (2 at 2.82 and 1 at 3.02 Å), 8 La at 3.73 to 4.15 Å and 1 Ag at 3.98 Å", "La6": "4 Ir (2 at 2.84, 1 at 2.88 and 1 at 3.63 Å) and 6 La (2 at 3.66, 3 at 3.73 and 1 at 3.76 Å)", "Ir1 and Ir2": "6 La at 2.82 to 3.03 Å [octahedron, angles 81 to 106°]", "Ir3": "7 La (6 at 2.84 to 3.02 and 1 at 3.63 Å)", "Ag": "8 La (7 at 3.28 to 3.41 and 1 at 3.98 Å)"}, "lowest_mixture_of_other_formulas": [{"formula": "La4Ir2Ag", "space_group": "Pnma", "share_of_atoms": 0.7, "formation_energy_eV_per_atom": -0.65, "structure_is_by_analogy": true}, {"formula": "La2Ir", "space_group": "Pnma", "share_of_atoms": 0.3, "formation_energy_eV_per_atom": -0.685, "structure_is_from": "Alexandria"}], "energy_above_that_mixture_meV_per_atom": 8}, "notes_on_the_results": {"notes": ["No lower state came from starting with parallel or opposed spins."]}, "run_times": {"relaxation_and_ground_state": ["The learned potential PET-MAD, first guess at the structure, which DFT may not use (20 atoms): 18 s on 4 vCPUs (AMD EPYC).", "Our DFT code, r²SCAN single point, 11 runs (20 atoms, spin-polarised): from 41 s to 3.8 min (both of those: 56 k-points, light settings) on 4 vCPUs, summing to 23 min.", "Our DFT code, r²SCAN single point, 3 runs (20 atoms): from 13 s (56 k-points, light settings) to 83 s (56 k-points, spin-polarised, light settings) on 16 vCPUs, summing to 2.0 min.", "Our DFT code, r²SCAN relaxation (20 atoms, 81 k-points, 7 steps): 47 s on 16 vCPUs (AMD EPYC).", "Our DFT code, r²SCAN single point with band energies (20 atoms, 84 k-points, bands at 148 k-points): 9.3 min on 4 vCPUs (Intel Xeon Platinum 8259CL).", "Our DFT code, r²SCAN single point with density of states (20 atoms, 36 k-points, 288-point k-mesh for the density of states): 2.6 min on 4 vCPUs (Intel Xeon 6975P-C).", "Our DFT code, r²SCAN+SOC single point with density of states (20 atoms, 36 k-points, 288-point k-mesh for the density of states): 2.0 min on 16 vCPUs (AMD EPYC).", "Together these used 3.6 vCPU-hours."]}}